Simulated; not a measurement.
{"formula": "Rb2Ag2ThS4", "space_group": "C2/m", "property": "effective masses", "method": {"name": "r²SCAN+rVV10 without spin–orbit coupling or phonons, as the bare bands' conductivity masses, averaged over each edge's carriers at 300 K", "program": "The DFT code and BoltzTraP2 26.3.1", "known_error": "We have no test on the bands of thorium, whose masses depend strongly on the functional."}, "notes": ["A carrier's mass is the harmonic mean over directions.", "The distance to the next band is the least at one k-point, among the states within 0.1 eV of the edge.", "Values are capped at 50 mₑ. A heavier mass is only rough, and the interpolation's noise can make it far too light.", "In reality an actinide's 5f bands are much changed by spin–orbit coupling and by correlation, which are left out, so the figures for any edge that is made of them are only a rough guide.", "The remaining notes are on the crystal's structure and ground state.", "r²SCAN+rVV10 puts Cu's and Ag's filled d levels too high, so such a compound's gap is typically 0.6 to 1.1 eV too narrow, and can close."], "values": {"electron_mass_mₑ": 0.78, "electron_masses_by_direction_mₑ": {"along b": 0.6, "at 14° from c": 0.61, "at 14° from the normal to the bc plane": 1.9}, "electron_density_of_states_mass_mₑ": 0.81, "effective_density_of_conduction_states_at_300_K_per_cm3": 1.8e+19, "conduction_bottom_at": "Γ", "distance_to_the_next_conduction_band_eV": 0.34, "hole_mass_mₑ": 1.2, "hole_masses_by_direction_mₑ": {"along b": 0.46, "along a": 3.1, "normal to the ab plane": "over 50"}, "hole_density_of_states_mass_mₑ": 2.6, "effective_density_of_valence_states_at_300_K_per_cm3": 1.1e+20, "valence_top_at": "Γ", "distance_to_the_next_valence_band_eV": 0.42}, "structure": {"cell": {"a": 15.128, "b": 4.179, "c": 7.86, "beta": 109.95}, "sites": [["Rb", "4i", 0.1363, 0, 0.5675], ["Ag", "4i", 0.3183, 0, 0.0149], ["Th", "2a", 0, 0, 0], ["S", "4i", 0.194, 0, 0.1894], ["S", "4i", 0.4873, 0, 0.2336]], "relaxed_in": "r²SCAN+rVV10", "starting_structure": "a calculated one from the Alexandria database"}, "ground_state": {"method": "r²SCAN+rVV10", "program": "dft", "energy_above_hull_meV_per_atom": 0, "magnetic_order": "none"}, "notes_on_the_results": {"notes": ["Holes, whose edge lies at Γ: 0.46 mₑ along b, 3.13 along a and 67 normal to the ab plane, with a harmonic mean of 1.20. Their density-of-states mass, with all bands and valleys, is 2.64 mₑ. At the edge's own wavevector, the next band lies 0.56 eV lower. Among the states within 0.1 eV of the edge, that vertical distance falls to about 0.42 eV."]}, "run_times": {"this_property": ["r²SCAN+rVV10 single point with band energies, 5 runs (9 atoms, 48 k-points): from 4 s (bands at 72 k-points) to 19 s (bands at 320 k-points) on 16 vCPUs, summing to 64 s.", "BoltzTraP2, band interpolation and Boltzmann transport (9 atoms, 3 bands, 492 irreducible k-points): 4 s on 4 vCPUs (Intel Xeon).", "Together these used 17 vCPU-minutes."]}}